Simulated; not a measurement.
{"formula": "Sr2DyRuO6", "space_group": "P2_1/c", "property": "surface energy and band edges", "of": {"face": "(1 0 -1)", "termination": "O, with O at 0.20 Å and O at 0.92 Å beneath it as cut"}, "method": {"name": "r²SCAN on a slab, with HSE06 for the band edges that are marked so", "program": "our DFT code", "known_error": "Magnets with a gap are untested, and on ten faces of other crystals ionisation energies were on average 0.8 eV too low in r²SCAN and 0.4 eV off in HSE06, and up to 1.7 and 1.1 too low."}, "notes": ["The slab was started in the crystal's magnetic order, and no other was tried at the face.", "The band edges are the crystal's own, and leave out the face's states in the gap.", "The moments are sizes, for each element's outermost atoms, however deep those lie. Each is within a sphere whose radius is about 0.4 of its atom's shortest bond, so a change in that bond at the face changes the value by that alone.", "The cut breaks 12.6 Sr–O (2.53 to 2.78 Å), 4.2 Dy–O (2.23 Å) and 4.2 Ru–O (1.96 Å) bonds per nm², besides 4.2 Sr–O (3.27 Å) contacts, for the two new faces together.", "The slab's atoms weren't shaken in DFT, so any distortion that orders the orbitals at the face may have been missed. In our tests with a U on six faces whose ions have a choice of orbitals, shaking lowered two surface energies, by 12 and 23%.", "The band edges leave out the 4f levels of Dy, which may really lie in the gap and set the ionisation energy or the affinity.", "The slab is bare and stoichiometric. A learned potential (PET-OMat) chose its cut and starting positions, from which r²SCAN relaxed it, with its middle held. A reconstruction may have been missed.", "The remaining notes are on the crystal's structure and ground state.", "Dy is calculated as trivalent, with its 4f electrons held in the core, so their moment and levels are left out. Its PAW file is pslibrary's, regenerated with an added f projector that was set by agreement with VASP.", "r²SCAN can choose the wrong magnetic order, or give one to a crystal that really has none."], "caution": "The crystal's structure or ground state is in some doubt; see the notes after the results.", "structure": {"cell": {"a": 5.767, "b": 5.808, "c": 9.972, "beta": 124.99}, "sites": [["Sr", "4e", 0.2583, 0.0336, 0.7508], ["Dy", "2a", 0, 0, 0], ["Ru", "2d", 0.5, 0, 0.5], ["O", "4e", 0.1945, 0.0174, 0.2667], ["O", "4e", 0.2693, 0.6998, 0.0375], ["O", "4e", 0.3423, 0.2301, 0.0392]], "relaxed_in": "r²SCAN", "starting_structure": "a calculated one from the Materials Project", "slab": {"atoms": 60, "thickness_A": 17.3, "surface_cell": {"a": 5.81, "b": 8.17, "gamma": 90.0}}}, "values": {"surface_energy_J_per_m2": 1.34, "ionisation_energy_eV": 5.34, "electron_affinity_eV": 4.24, "ionisation_energy_hse06_eV": 6.32, "electron_affinity_hse06_eV": 3.94, "gap_at_face_eV": 0.93, "filled_surface_states_above_valence_top_eV": 0.17, "tensile_surface_stress_averaged_over_directions_N_per_m": 0.7, "outer_atoms_move_out_from_slab_middle_A": {"O": -0.34}, "moment_within_spheres_of_topmost_atoms_μB": {"Ru": 1.37}, "their_moment_within_spheres_in_the_crystal_μB": {"Ru": 1.6}}, "ground_state": {"method": "r²SCAN", "program": "our DFT code", "energy_above_hull_meV_per_atom": 0, "magnetic_order_without_4f_moments": "antiferromagnetic"}, "notes_on_the_results": {"notes": ["The remaining notes are on the crystal's structure and ground state.", "Without a U, the gap in r²SCAN of a compound with moments on an open d shell can be several times too narrow.", "The ground state leaves out spin–orbit coupling, which is strong on Ru, and can change or remove the moments, and with them the order and any gap."]}, "run_times": {"this_property": ["The learned potential PET-OMat, first guess at the structure, which DFT may not use (20 atoms): 8 s on 4 vCPUs (AMD EPYC).", "The learned potential PET-OMat, screening and relaxations of candidate slabs, 3 runs (at most 96 atoms): from 73 s (1 face) to 4.7 min (14 faces) on 16 vCPUs, summing to 7.3 min.", "Our DFT code, r²SCAN single point, 14 runs (spin-polarised): from 9 s (20 atoms, 48 k-points) to 1.8 min (60 atoms, 12 k-points, cell with vacuum) on 16 vCPUs, summing to 9.8 min.", "Our DFT code, r²SCAN relaxation in a fixed cell, 6 runs (spin-polarised, cell with vacuum): from 40 s (40 atoms, 6 k-points, 6 steps) to 2.1 min (60 atoms, 16 k-points, 6 steps) on 16 vCPUs, summing to 6.3 min.", "Our DFT code, r²SCAN single point with band energies, 4 runs (spin-polarised): from 9 s (20 atoms, 30 k-points, bands at 1 k-point) to 7.9 min (60 atoms, 12 k-points, bands at 29 k-points, cell with vacuum) on 16 vCPUs, summing to 13 min.", "Our DFT code, HSE06 single point with band energies (20 atoms, 30 k-points, bands at 5 k-points, spin-polarised): 5.2 min on 16 vCPUs (AMD EPYC).", "Our DFT code, HSE06 single point, 3 runs (40 atoms, spin-polarised, cell with vacuum): from 16 min (9 k-points) to 30 min (6 k-points) on 16 vCPUs, summing to 72 min.", "Together these used 30 vCPU-hours.", "These runs were for 3 cuts of its faces together."]}}